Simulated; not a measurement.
{"formula": "Sr3Sn5", "space_group": "Cmcm", "property": "Mössbauer parameters", "of": {"nucleus": "119Sn"}, "method": {"name": "r²SCAN", "program": "dft", "known_error": "In our tests its isomer shifts missed 27 measured ones by 0.12 mm/s on average, and its splittings were typically a quarter off, and too large for tin(II)."}, "notes": ["The parameters are for atoms at rest. Velocities are for the γ ray of 23.87 keV. The splitting has the sign of eQVzz, for the excited level's tabulated quadrupole moment Q of −132 mb (Stone, IAEA, INDC(NDS)-0833, 2021). A site's number counts its element's sites in the structure's order.", "The isomer shift is against CaSnO₃ or SnO₂, from the density at the nucleus by a straight line that is fitted to the measured shifts of 27 sites. How well it ranks similar crystals hasn't been tested.", "Spin–orbit coupling is left out, which can move the gradients at and beside Sn. In our tests it moved some heavy elements' by next to nothing, and Bi's in Bi₂Se₃ by over half.", "Where the asymmetry is near 1, the signs and Vzz's axis say little."], "structure": {"cell": {"a": 10.739, "b": 8.663, "c": 10.928}, "sites": [["Sr", "4c", 0, 0.1513, 0.25], ["Sr", "8e", 0.2981, 0, 0], ["Sn", "4c", 0, 0.5479, 0.25], ["Sn", "8f", 0, 0.1863, 0.5541], ["Sn", "8g", 0.1976, 0.7924, 0.25]], "relaxed_in": "r²SCAN", "starting_structure": "a measured one from the Crystallography Open Database"}, "values": {"sites": {"Sn1": {"isomer_shift_mm_per_s": 2.32, "quadrupole_splitting_mm_per_s": 0.63, "Vzz_1e21_V_per_m2": -7.5, "asymmetry": 0.19, "Vzz_axis": "along c"}, "Sn2": {"isomer_shift_mm_per_s": 2.23, "quadrupole_splitting_mm_per_s": 1.13, "Vzz_1e21_V_per_m2": -12.2, "asymmetry": 0.87, "Vzz_axis": "at 59° to its shortest bond (to Sn)"}, "Sn3": {"isomer_shift_mm_per_s": 2.24, "quadrupole_splitting_mm_per_s": 0.33, "Vzz_1e21_V_per_m2": -3.92, "asymmetry": 0.38, "Vzz_axis": "at 85° to its shortest bond (to Sn)"}}, "mean_isomer_shift_mm_per_s": 2.25}, "ground_state": {"method": "r²SCAN", "program": "dft", "energy_above_hull_meV_per_atom": 22, "magnetic_order": "none"}, "notes_on_the_results": {"notes": ["By Löwdin's projections, Sn1's valence shell holds 1.43 s and 2.64 p electrons, of which the p orbital along the axis of Vzz holds 0.96 electrons, and the two across it 0.84 each on average; Sn2's valence shell holds 1.41 s and 2.70 p electrons, of which the p orbital along the axis of Vzz holds 1.02 electrons, and the two across it 0.84 each on average; Sn3's valence shell holds 1.42 s and 2.74 p electrons, of which the p orbital along the axis of Vzz holds 0.99 electrons, and the two across it 0.88 each on average. These counts move charge from anions to cations, so they compare only between sites with like neighbours, and to about 0.03 electron. In our tests an imbalance of under 0.2 electron followed the gradient poorly. In a few test crystals an s electron was worth about +3.6 mm/s of shift, and a p electron −0.4."]}, "run_times": {"this_property": ["r²SCAN single point with electric field gradients, 2 runs (16 atoms): 12 s (192 k-points) and 22 s (360 k-points) on 16 vCPUs (AMD EPYC).", "r²SCAN single point (16 atoms, 192 k-points): 19 s on 16 vCPUs (AMD EPYC).", "Together these used 14 vCPU-minutes."]}}